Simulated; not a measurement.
{"formula": "Sb3AsS6", "space_group": "Pmc2_1", "property": "relaxed structure and formation energy", "method": {"name": "r²SCAN+rVV10", "program": "dft", "known_error": "On crystals of molecules or chains in our tests, it missed measured formation enthalpies by 0.07 eV per atom and volumes by 3% on average. Its competing phases and elements may have used one too. Put on one zero, their energies agreed within 0.13 meV per atom in nine of ten, but about one magnetic run in fifty ended in another state."}, "notes": ["A learned potential took the relaxation's first steps, and DFT finished it. No distortion of lower symmetry was looked for, except any that an order of spins or orbitals brings, so the crystal may be unstable against one.", "The values with spin–orbit coupling rest on a further run, with no atom moved. All the others leave it out.", "The hull is built from a list of measured and predicted phases of these elements, in the same method. Most of those were relaxed by a learned potential and then loosely by DFT, which in a few left the potential's cell as it was.", "A label such as Sb1 counts that element's sites, in the structure's order.", "The formation energy is relative to rhombohedral Sb, grey As and orthorhombic S₈.", "Our list of phases has no other structure of this formula, so none was compared.", "Without spin–orbit coupling, a narrow gap in r²SCAN+rVV10 of a compound of Sb, Te, Hg or Tl can be too wide as well as too narrow."], "values": {"formation_energy_eV_per_atom": -0.262, "energy_above_hull_meV_per_atom": 20, "cohesive_energy_eV_per_atom": 3.25, "band_gap_eV": 1.04, "gap_is_direct": false, "least_direct_gap_eV": 1.05, "density_g_per_cm3": 4.38, "volume_Å3_per_atom": 24.01, "magnetic_order": "none", "formation_energy_with_spin_orbit_eV_per_atom": -0.254, "band_gap_with_spin_orbit_eV": 1.02, "least_direct_gap_with_spin_orbit_eV": 1.03, "dimensions_of_bonding": 1, "is_polar": true, "nearest_neighbours_Å": {"As–S": 2.27, "Sb–S": 2.46}, "neighbours": {"Sb1": "6 S (3 at 2.51 to 2.54 and 3 at 3.13 to 3.18 Å) [SbS₃ trigonal pyramid; 1 more S at 3.80 Å]", "Sb2 and Sb3": "5 S at 2.46 to 2.84 Å", "As": "3 S (1 at 2.27 and 2 at 2.41 Å) [AsS₃ trigonal pyramid]", "S1": "3 Sb (1 at 2.54 and 2 at 2.67 Å)", "S2": "2 As at 2.41 Å (103° apart) and 1 Sb at 3.13 Å", "S3": "3 Sb (1 at 2.46 and 2 at 2.84 Å)", "S4": "5 Sb (1 at 2.47, 2 at 2.77 and 2 at 3.18 Å)", "S5": "2 Sb at 2.51 Å (97° apart)", "S6": "1 As at 2.27 Å and 2 Sb at 2.71 Å"}, "shortest_distances_of_other_pairs_Å": {"Sb–Sb": 3.77}, "lowest_mixture_of_other_formulas": [{"formula": "Sb2S3", "space_group": "Pnma", "share_of_atoms": 0.75, "formation_energy_eV_per_atom": -0.319, "structure_is_from": "the Materials Project"}, {"formula": "As2S3", "space_group": "P2_1/c", "share_of_atoms": 0.25, "formation_energy_eV_per_atom": -0.172, "structure_is_from": "the Materials Project"}], "energy_above_that_mixture_meV_per_atom": 20}, "structure": {"cell": {"a": 3.766, "b": 11.061, "c": 11.528}, "sites": [["Sb", "2a", 0, 0.0827, 0], ["Sb", "2a", 0, 0.2861, 0.3198], ["Sb", "2b", 0.5, 0.2232, 0.6129], ["As", "2b", 0.5, 0.4296, 0.9162], ["S", "2a", 0, 0.0628, 0.6706], ["S", "2a", 0, 0.3148, 0.8452], ["S", "2a", 0, 0.3834, 0.512], ["S", "2b", 0.5, 0.1324, 0.4167], ["S", "2b", 0.5, 0.1965, 0.0947], ["S", "2b", 0.5, 0.4495, 0.257]], "relaxed_in": "r²SCAN+rVV10", "before_relaxation": {"source": "a calculated one from the Materials Project", "space_group": "Pmc2_1", "cell": {"a": 3.8, "b": 11.152, "c": 12.037}, "sites": [["Sb", "2a", 0, 0.0846, 0], ["Sb", "2a", 0, 0.2855, 0.3235], ["Sb", "2b", 0.5, 0.222, 0.6059], ["As", "2b", 0.5, 0.4311, 0.9147], ["S", "2a", 0, 0.0631, 0.663], ["S", "2a", 0, 0.3162, 0.8464], ["S", "2a", 0, 0.3833, 0.5086], ["S", "2b", 0.5, 0.1308, 0.4176], ["S", "2b", 0.5, 0.1995, 0.0899], ["S", "2b", 0.5, 0.4461, 0.2616]]}}, "notes_on_the_results": {"notes": ["Through its 6 S, Sb1 shares edges with 5 Sb, and corners with 2 Sb (Sb–S–Sb 169°) and 2 As. Through its 5 S, Sb2 shares edges with 5 Sb, and corners with 2 Sb (Sb–S–Sb 169°) and 2 As. Through its 5 S, Sb3 shares edges with 6 Sb. Through its 3 S, As shares corners with 4 Sb and 2 As (As–S–As 103°).", "The strongest bonds, judged by their lengths, form chains, and the shortest contact between those is Sb–S at 3.13 Å.", "No moments survive from a start with parallel spins.", "The band gap is indirect, from a point near k = (0, 0, 0.44) to the zone-boundary point k = (0, 0.5, 0). The least direct gap lies at the zone-boundary point k = (0, 0.5, 0). Here k is in the reciprocal axes of the conventional cell."]}, "run_times": {"relaxation_and_ground_state": ["r²SCAN+rVV10 single point, 2 runs (20 atoms): 10 s (12 k-points) and 39 s (20 k-points, spin-polarised) on 4 vCPUs (AMD EPYC).", "r²SCAN+rVV10 relaxation, 2 runs (20 atoms): 24 s (90 k-points, 5 steps) and 25 s (20 k-points, 10 steps) on 16 vCPUs (AMD EPYC).", "r²SCAN+rVV10 single point with band energies, 3 runs (20 atoms, 20 k-points): from 9 s (bands at 19 k-points) to 20 s (bands at 60 k-points) on 16 vCPUs, summing to 40 s.", "r²SCAN+rVV10+SOC single point with band energies (20 atoms, 12 k-points, bands at 12 k-points): 24 s on 16 vCPUs (Intel Xeon).", "Together these used 33 vCPU-minutes."]}}